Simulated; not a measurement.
{"formula": "CsNiI3", "space_group": "P6_3/mmc", "property": "surface energy and band edges", "of": {"face": "(1 0 -1 1)", "terminations": ["I (out of CsI), with Ni at 0.34 Å, CsI at 0.71 Å and 2 I at 2.31 Å beneath it as cut", "Cs (out of CsI), with 2 I at 1.57 Å, Ni at 2.00 Å, 2 I at 2.44 Å, CsI at 4.04 Å and Ni at 4.41 Å beneath it as cut"]}, "method": {"name": "r²SCAN+U+rVV10 (U = 2.4 eV on Ni) on a slab, with HSE06 for the band edges that are marked so", "program": "dft", "known_error": "Magnets with a gap are untested, and on ten faces of other crystals ionisation energies were on average 0.8 eV too low in r²SCAN and 0.4 eV off in HSE06, and up to 1.7 and 1.1 too low. No slab in those tests had a U."}, "notes": ["The slab was started in the crystal's magnetic order, and no other was tried at the face.", "The band edges are the crystal's own, and leave out the face's states in the gap, which either side may hold.", "The moments are sizes, for each element's outermost atoms, however deep those lie. Each is within a sphere whose radius is about 0.4 of its atom's shortest bond, so a change in that bond at the face changes the value by that alone.", "The cut shares one plane's atoms unevenly between the two sides, and a face that ends in a whole plane can have very different values.", "The cut breaks 15.6 Cs–I (3.99 to 4.12 Å) and 3.9 Ni–I (2.78 Å) bonds per nm², for the two new faces together.", "The slab's two sides differ, so its energy and stress are their means, and any pair of numbers is in the order of the terminations.", "With a U, the d or f electrons at a face may have several states, and no other was sought.", "The slab is bare and stoichiometric. A learned potential (PET-OMat) chose its cut and starting positions, from which r²SCAN+U+rVV10 relaxed it, with its middle held. A reconstruction may have been missed.", "The remaining notes are on the crystal's structure and ground state.", "In our tests on five chlorides and bromides, the gap in r²SCAN with a U was up to 1.5 eV too narrow.", "With spin–orbit coupling a gap in r²SCAN+U+rVV10 is usually too narrow, so it needn't be nearer the real one than the gap without.", "r²SCAN+U+rVV10 can choose the wrong magnetic order, or give one to a crystal that really has none."], "caution": "Some of these results are doubtful; see the notes after them.", "structure": {"cell": {"a": 7.987, "c": 6.699}, "sites": [["Cs", "2c", "1/3", "2/3", 0.25], ["Ni", "2a", 0, 0, 0], ["I", "6h", 0.84, 0.68, 0.25]], "relaxed_in": "r²SCAN+U+rVV10 (U = 2.4 eV on Ni)", "starting_structure": "a measured one from the Crystallography Open Database", "slab": {"atoms": 100, "thickness_A": 24.1, "surface_cell": {"a": 10.43, "b": 15.36, "gamma": 73.7}}}, "values": {"mean_surface_energy_J_per_m2": 0.29, "ionisation_energy_eV": [5.8, 4.82], "electron_affinity_eV": [4.0, 3.01], "ionisation_energy_hse06_eV": [6.15, 5.18], "electron_affinity_hse06_eV": [3.56, 2.59], "filled_surface_states_above_valence_top_eV": 0.31, "empty_surface_states_below_conduction_bottom_eV": 0.2, "mean_tensile_surface_stress_averaged_over_directions_N_per_m": 0.1, "outer_atoms_move_out_from_slab_middle_A": [{"I": 0.07}, {"Cs": -0.44}], "moment_within_spheres_of_topmost_atoms_μB": [{"Ni": 1.56}, {"Ni": 1.56}], "their_moment_within_spheres_in_the_crystal_μB": [{"Ni": 1.54}, {"Ni": 1.54}]}, "ground_state": {"method": "r²SCAN+U+rVV10", "program": "dft", "energy_above_hull_meV_per_atom": 0, "magnetic_order": "antiferromagnetic"}, "notes_on_the_results": {"notes": ["The values leave out spin–orbit coupling, which takes the crystal's gap from 1.80 to 1.69 eV, and can move both band edges.", "Another cut of this face gives 0.25 J/m², as the mean of its two sides.", "Another cut of this face, which the learned potential puts about as low or lower, wasn't calculated to the end or failed a check.", "The remaining notes are on the crystal's structure and ground state.", "The ground state's band edges weren't searched for again with spin–orbit coupling, so its gap with that may be too wide."]}, "run_times": {"this_property": ["The learned potential PET-OMat, first guess at the structure, which DFT may not use (20 atoms): 12 s on 4 vCPUs (AMD EPYC).", "The learned potential PET-OMat, screening and relaxations of candidate slabs, 4 runs: from 48 s (at most 96 atoms, 1 face) to 4.1 min (at most 128 atoms, 3 faces) on 16 vCPUs, summing to 9.3 min.", "r²SCAN+U+rVV10 relaxation in a fixed cell, 11 runs (spin-polarised, cell with vacuum): from 38 s (20 atoms, 9 k-points, 5 steps) to 14 min (100 atoms, 4 k-points, 14 steps) on 16 vCPUs, summing to 53 min.", "r²SCAN+U+rVV10 relaxation in a fixed cell (100 atoms, 6 k-points, spin-polarised, cell with vacuum, 13 steps): 20 min on 32 vCPUs (AMD EPYC).", "r²SCAN+U+rVV10 single point, 23 runs (spin-polarised): from 9 s (20 atoms, 24 k-points) to 9.9 min (100 atoms, 6 k-points, cell with vacuum) on 16 vCPUs, summing to 55 min.", "r²SCAN+U+rVV10 single point (20 atoms, 4 k-points, spin-polarised, cell with vacuum): 69 s on 4 vCPUs (AMD EPYC).", "r²SCAN+U+rVV10 single point with band energies, 6 runs (spin-polarised, cell with vacuum): from 2.0 min (40 atoms, 9 k-points, bands at 16 k-points) to 21 min (100 atoms, 6 k-points, bands at 14 k-points) on 16 vCPUs (AMD EPYC), summing to 70 min.", "r²SCAN+U+rVV10 single point with band energies (20 atoms, 12 k-points, bands at 1 k-point, spin-polarised): 27 s on 4 vCPUs (AMD EPYC).", "HSE06 single point with band energies (20 atoms, 12 k-points, bands at 3 k-points, spin-polarised): 54 s on 32 vCPUs (AMD EPYC).", "HSE06 single point, 5 runs (spin-polarised, cell with vacuum): from 73 s (20 atoms, 4 k-points) to 10 min (60 atoms, 2 k-points) on 16 vCPUs (AMD EPYC), summing to 26 min.", "HSE06 single point (60 atoms, 4 k-points, spin-polarised, cell with vacuum): 14 min on 32 vCPUs (AMD EPYC).", "Together these used 76 vCPU-hours.", "These runs were for 6 cuts of its faces together."]}}